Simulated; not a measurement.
{"formula": "BiCo2F9", "space_group": "C2", "property": "shifts of the vibrations at Γ with pressure", "method": {"name": "harmonic modes at Γ, from force constants by displacements in r²SCAN+U, in cells with 2% less and more volume, with the shape and atoms relaxed, in the same magnetic order", "program": "The DFT code, with our own scripts for the modes and their slopes", "known_error": "We haven't tested a magnet's slopes against measurement, but in 14 insulators without moments, half of 62 measured slopes, all under 10 cm⁻¹ per GPa, were met within 0.4."}, "notes": ["A Grüneisen parameter is −d ln ν/d ln V, and a slope is that times the frequency over the bulk modulus, both at zero pressure and 0 K.", "In our tests, two codes' Grüneisen parameters differed by up to 0.15 for lines above 170 cm⁻¹, and mostly by up to 0.4 for those from 90 to 150, and none under 90 was compared. For a line near 90 cm⁻¹ that pressure softens fast, they were −5.9 and −4.4.", "Polar modes are taken at their transverse frequencies.", "The cell's angles change too, so the axes' changes needn't add up to the volume's.", "Wavevectors q are in the reciprocal axes of the conventional cell.", "The vibrations are calculated without spin–orbit coupling, which can shift them with such heavy atoms.", "The remaining notes are on the crystal's structure and ground state.", "In our tests on five chlorides and bromides, the gap in r²SCAN with a U was up to 1.5 eV too narrow. We have tested no fluoride, whose gap may be several eV too narrow.", "r²SCAN+U can choose the wrong magnetic order, or give one to a crystal that really has none.", "With a U, an order of the d orbitals can distort a crystal far more than it really does."], "caution": "Some of these results are doubtful; see the notes after them.", "values": {"highest_mode_slope_cm-1_per_GPa": 1.6, "highest_mode_gruneisen_parameter": 0.05, "least_gruneisen_parameter_of_modes_from_50_cm-1": -0.7, "modes": [{"frequency_cm-1": 76, "symmetry": "A", "allowed_in": "Raman and infrared", "gruneisen_parameter": -0.4, "slope_cm-1_per_GPa": -1.7, "kinetic_energy_and_motion": "F 83%"}, {"frequency_cm-1": 78, "symmetry": "B", "allowed_in": "Raman and infrared", "gruneisen_parameter": -0.7, "slope_cm-1_per_GPa": -2.9, "kinetic_energy_and_motion": "F 81%"}, {"frequency_cm-1": 103, "symmetry": "A", "allowed_in": "Raman and infrared", "gruneisen_parameter": 2.8, "slope_cm-1_per_GPa": 15.1, "kinetic_energy_and_motion": "F 96%"}, {"frequency_cm-1": 104, "symmetry": "B", "allowed_in": "Raman and infrared", "gruneisen_parameter": 0.5, "slope_cm-1_per_GPa": 2.8, "kinetic_energy_and_motion": "F 66%, Bi 29%"}, {"frequency_cm-1": 117, "symmetry": "B", "allowed_in": "Raman and infrared", "gruneisen_parameter": -0.2, "slope_cm-1_per_GPa": -1.5, "kinetic_energy_and_motion": "F 48%, Bi 40%"}, {"frequency_cm-1": 130, "symmetry": "A", "allowed_in": "Raman and infrared", "gruneisen_parameter": -0.1, "slope_cm-1_per_GPa": -0.6, "kinetic_energy_and_motion": "F 52%, Bi 35%"}, {"frequency_cm-1": 138, "symmetry": "B", "allowed_in": "Raman and infrared", "gruneisen_parameter": 1.8, "slope_cm-1_per_GPa": 12.7, "kinetic_energy_and_motion": "F 97%"}, {"frequency_cm-1": 173, "symmetry": "A", "allowed_in": "Raman and infrared", "gruneisen_parameter": 0.35, "slope_cm-1_per_GPa": 3.1, "kinetic_energy_and_motion": "F 73%, Co 23%"}, {"frequency_cm-1": 177, "symmetry": "B", "allowed_in": "Raman and infrared", "gruneisen_parameter": 0.72, "slope_cm-1_per_GPa": 6.5, "kinetic_energy_and_motion": "F 90%"}, {"frequency_cm-1": 184, "symmetry": "B", "allowed_in": "Raman and infrared", "gruneisen_parameter": 1.03, "slope_cm-1_per_GPa": 9.8, "kinetic_energy_and_motion": "F 85%"}, {"frequency_cm-1": 185, "symmetry": "A", "allowed_in": "Raman and infrared", "gruneisen_parameter": 0.87, "slope_cm-1_per_GPa": 8.3, "kinetic_energy_and_motion": "F 86%"}, {"frequency_cm-1": 190, "symmetry": "A", "allowed_in": "Raman and infrared", "gruneisen_parameter": 0.14, "slope_cm-1_per_GPa": 1.4, "kinetic_energy_and_motion": "F 68%, Co 31%"}, {"frequency_cm-1": 203, "symmetry": "B", "allowed_in": "Raman and infrared", "gruneisen_parameter": 0.28, "slope_cm-1_per_GPa": 3.0, "kinetic_energy_and_motion": "F 64%, Co 31%"}, {"frequency_cm-1": 211, "symmetry": "A", "allowed_in": "Raman and infrared", "gruneisen_parameter": 1.5, "slope_cm-1_per_GPa": 16.4, "kinetic_energy_and_motion": "F 95%"}, {"frequency_cm-1": 227, "symmetry": "B", "allowed_in": "Raman and infrared", "gruneisen_parameter": 0.41, "slope_cm-1_per_GPa": 4.8, "kinetic_energy_and_motion": "F 71%, Co 27%"}, {"frequency_cm-1": 250, "symmetry": "A", "allowed_in": "Raman and infrared", "gruneisen_parameter": 1.13, "slope_cm-1_per_GPa": 14.6, "kinetic_energy_and_motion": "F 97%"}, {"frequency_cm-1": 263, "symmetry": "B", "allowed_in": "Raman and infrared", "gruneisen_parameter": 1.07, "slope_cm-1_per_GPa": 14.6, "kinetic_energy_and_motion": "F 98%"}, {"frequency_cm-1": 275, "symmetry": "A", "allowed_in": "Raman and infrared", "gruneisen_parameter": 0.33, "slope_cm-1_per_GPa": 4.7, "kinetic_energy_and_motion": "F 71%, Co 24%"}, {"frequency_cm-1": 277, "symmetry": "B", "allowed_in": "Raman and infrared", "gruneisen_parameter": 0.37, "slope_cm-1_per_GPa": 5.3, "kinetic_energy_and_motion": "F 71%, Co 24%"}, {"frequency_cm-1": 284, "symmetry": "A", "allowed_in": "Raman and infrared", "gruneisen_parameter": 0.85, "slope_cm-1_per_GPa": 12.5, "kinetic_energy_and_motion": "F 99%"}, {"frequency_cm-1": 302, "symmetry": "B", "allowed_in": "Raman and infrared", "gruneisen_parameter": 0.51, "slope_cm-1_per_GPa": 8.0, "kinetic_energy_and_motion": "F 72%, Co 20%"}, {"frequency_cm-1": 308, "symmetry": "A", "allowed_in": "Raman and infrared", "gruneisen_parameter": 0.65, "slope_cm-1_per_GPa": 10.3, "kinetic_energy_and_motion": "Co 54%, F 46%; stretches Co–F"}, {"frequency_cm-1": 318, "symmetry": "B", "allowed_in": "Raman and infrared", "gruneisen_parameter": 0.4, "slope_cm-1_per_GPa": 6.5, "kinetic_energy_and_motion": "F 51%, Co 47%; stretches Co–F"}, {"frequency_cm-1": 336, "symmetry": "A", "allowed_in": "Raman and infrared", "gruneisen_parameter": 0.07, "slope_cm-1_per_GPa": 1.3, "kinetic_energy_and_motion": "F 72%, Co 28%"}, {"frequency_cm-1": 374, "symmetry": "B", "allowed_in": "Raman and infrared", "gruneisen_parameter": -0.05, "slope_cm-1_per_GPa": -1.0, "kinetic_energy_and_motion": "F 92%; stretches Co–F"}, {"frequency_cm-1": 376, "symmetry": "A", "allowed_in": "Raman and infrared", "gruneisen_parameter": 0.22, "slope_cm-1_per_GPa": 4.4, "kinetic_energy_and_motion": "F 70%, Co 30%; stretches Co–F"}, {"frequency_cm-1": 396, "symmetry": "B", "allowed_in": "Raman and infrared", "gruneisen_parameter": 0.0, "slope_cm-1_per_GPa": 0.1, "kinetic_energy_and_motion": "F 94%; stretches Co–F"}, {"frequency_cm-1": 418, "symmetry": "A", "allowed_in": "Raman and infrared", "gruneisen_parameter": 0.04, "slope_cm-1_per_GPa": 0.9, "kinetic_energy_and_motion": "F 89%; stretches Co–F"}, {"frequency_cm-1": 448, "symmetry": "B", "allowed_in": "Raman and infrared", "gruneisen_parameter": 0.15, "slope_cm-1_per_GPa": 3.5, "kinetic_energy_and_motion": "F 82%, Co 18%; stretches Co–F"}, {"frequency_cm-1": 486, "symmetry": "A", "allowed_in": "Raman and infrared", "gruneisen_parameter": 0.16, "slope_cm-1_per_GPa": 4.0, "kinetic_energy_and_motion": "F 85%, Co 15%; stretches Co–F"}, {"frequency_cm-1": 493, "symmetry": "B", "allowed_in": "Raman and infrared", "gruneisen_parameter": 0.07, "slope_cm-1_per_GPa": 1.7, "kinetic_energy_and_motion": "F 76%, Co 24%; stretches Co–F"}, {"frequency_cm-1": 591, "symmetry": "A", "allowed_in": "Raman and infrared", "gruneisen_parameter": 0.07, "slope_cm-1_per_GPa": 2.3, "kinetic_energy_and_motion": "F 82%, Co 18%; stretches Co–F"}, {"frequency_cm-1": 594, "symmetry": "B", "allowed_in": "Raman and infrared", "gruneisen_parameter": 0.05, "slope_cm-1_per_GPa": 1.6, "kinetic_energy_and_motion": "F 93%; stretches Co–F"}], "bulk_modulus_GPa": 19, "percent_change_of_axes_for_1_percent_of_volume": {"a": 0.56, "b": 0.47, "c": -0.03}}, "structure": {"cell": {"a": 8.575, "b": 5.222, "c": 7.346, "beta": 90.66}, "sites": [["Bi", "2a", 0, 0, 0], ["Co", "4c", 0.1688, 0.4986, 0.3539], ["F", "2b", 0, 0.6259, 0.5], ["F", "4c", 0.0213, 0.3375, 0.2079], ["F", "4c", 0.1612, 0.7841, 0.1806], ["F", "4c", 0.1749, 0.8499, 0.8032], ["F", "4c", 0.1907, 0.1859, 0.5063]], "relaxed_in": "r²SCAN+U (U = 2.3 eV on Co)", "starting_structure": "a calculated one, made by putting other elements into a structure from the Materials Project or the Crystallography Open Database and relaxing it with the learned potential PET-OMat"}, "ground_state": {"method": "r²SCAN+U", "program": "dft", "energy_above_hull_meV_per_atom": 44, "magnetic_order": "antiferromagnetic"}, "notes_on_the_results": {"notes": ["Those differ slightly, which adds to the error of any difference between the runs, and can by itself fail a check.", "Its harmonic spectrum, by frozen waves, has a mode of 14i cm⁻¹ at the zone-boundary point q = (1, 0, 0), so the crystal may distort at 0 K, and all of this is for the undistorted structure.", "The remaining notes are on the crystal's structure and ground state.", "The crystal's relaxation began in space group P321 with 12 atoms in the primitive cell, and didn't keep that symmetry."]}, "run_times": {"this_property": ["r²SCAN+U relaxation in a fixed cell, 9 runs (12 atoms, 240 k-points, spin-polarised): from 47 s (2 steps) to 2.3 min (7 steps) on 16 vCPUs (AMD EPYC), summing to 16 min.", "r²SCAN+U finite-difference Γ-point phonons with their ground state, 2 runs (12 atoms, 96 k-points, spin-polarised): 15 to 41 min each on 16 vCPUs (Intel Xeon).", "r²SCAN+U finite-difference Γ-point phonons with their ground state (12 atoms, 96 k-points, spin-polarised): 57 min on 16 vCPUs (Intel Xeon).", "Together these used 34 vCPU-hours."]}}